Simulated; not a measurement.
{"material": "Pt₂Si on CdZnTe₂(110)", "family": "semiconductors under one contact", "design": {"semiconductor": "CdZnTe2", "face": "(110)", "contact": "Pt2Si"}, "name": "Pt₂Si on CdZnTe₂(110)", "semiconductor": "CdZnTe2", "semiconductor_face": "(110)", "contact": "Pt2Si", "contact_structure": "ThH₂ type", "contact_space_group": "I4/mmm", "spin": "none, so any magnetic order is left out", "terminating_element": null, "segregated_element": null, "method": "Periodic cells of alternating semiconductor and contact, each with two interfaces and its own orientation of the contact, which takes the strain. The learned potential PET-MAD chose each cell's endings and arrangement. Our DFT code then relaxed all but the semiconductor's middle in r²SCAN (PAW, 480 eV). A barrier joins r²SCAN's Fermi level to the bulk's HSE06 band edges through the electrostatic potential in that middle, with spin–orbit coupling in the valence edge. It and the interface energy are means of the cell's two interfaces. The interface energy is against the bulk semiconductor and the strained contact, whose strain energy is the learned potential's, at the chemical potentials given, which are in the middle of any range that is left free, and against the pure element for any added atoms. That with no reservoir has each cell at the potentials that favour it least, of those that the two crystals allow with the difference between the two mixed elements held as given. A relaxation has settled once its forces are under 0.12 eV/Å and the next step promises under 0.03 eV, or once they are under 0.35 eV/Å and two steps have gained under 0.03 eV.", "check_against_measurements": {"summary": "The calculated electron barriers were compared with 84 published values, for cleanly laid metals and a few silicides on 16 semiconductors, and their difference between two semiconductors under one contact was 0.42 eV off (root mean square), or 0.38 eV without two partly finished cases. Diamond, SiC, GaN and ZnO were then set aside, as their barriers had been 0.6 to 1.2 eV off in separate checks of changing the contact, and on the other eleven it was 0.30 eV off, against 0.58 eV for predicting none, with barriers that were 0.16 eV too low on average, and nearly 0.4 eV on ZnS, ZnTe and CdTe. The difference between two contacts on one III–V crystal was worse than predicting none, and so was that between two nitrides or other such compounds on Si or Ge. On Ge, counting a later comparison, six of the seven contacts that were calculated under 0.35 eV measure 0.49 to 0.60. The ordered alloys, InAs, GaSb, AlSb, AlP, BP, BAs, BeTe, CdSe, the polar faces of CdS, compound contacts on any of these but Si and Ge, hole barriers, interface energies and the effect of changing the face are unchecked.", "properties": {"electron barrier": {"bar": "missed, with an error in a change of 0.42 eV, against a bar of 0.40 and 1.50 for predicting no change, once two partly finished cases are counted", "least_change_taken_as_resolved": "0.45 eV"}}, "failed": {"a barrier's change between two contacts on one III–V crystal": "an error in a change of 0.22 eV, against a bar of 0.40 and 0.17 for predicting no change", "a barrier's change between two nitrides or other such compounds on Si or Ge": "an error in a change of 0.36 eV, against a bar of 0.40 and 0.26 for predicting no change"}}, "notes": ["every interface is clean and at 0 K; the search lets the outer 3 to 4 Å of each crystal mix, which for a reactive metal can take up most or all of the contact, as that may be only 11 Å thick", "the search is short and can miss the lowest arrangement, and the barriers have no image lowering or band bending", "the k-mesh is shifted to leave out the zone's centre, so states at a band's very edge aren't sampled; a negative barrier means that the Fermi level lies in the band, and its size is rough", "VASP supplied the band edges' small steps from the k-mesh to the true extrema, and the spin–orbit shift", "the two mixed elements' chemical potentials differ as the energies of formation of CdTe and ZnTe do, or as nearly as the contact allows", "CdZnTe₂ is an ordered crystal, which stands for the alloy with equal parts", "a parent compound's calculated gap is 0.2 to 0.4 eV too narrow, so this crystal's is probably narrower than the real alloy's"], "caution": "Some of these results are doubtful; see the notes after them.", "electron_barrier_eV": 0.62, "hole_barrier_eV": 0.86, "hse06_band_gap_eV": 1.48, "interface_energy_J_per_m2": 1.01, "interface_energy_with_no_reservoir_J_per_m2": 1.25, "values_are": "means over the cells", "cells_without_a_result": 0, "barrier_standard_error_eV": 0.08, "barrier_standard_error_is": "from the 0.14 eV by which such a contact's cells usually scatter", "chemical_potentials_against_the_elements_eV": {"Cd": -0.56, "Zn": -0.56, "Te": -0.56, "Pt": -0.58, "Si": -1.16}, "cells": [{"contact_face": "(112)", "contact_strains_percent": [-1.5, -4.7], "area_angstrom2": 85.5, "formula": "Cd23Pt56Si28Te39Zn19", "electron_barrier_eV": 0.6, "hole_barrier_eV": 0.87, "interface_energy_J_per_m2": 0.95, "k_mesh": [4, 2, 1], "largest_force_eV_per_angstrom": 0.06, "relaxation_settled": true, "thickest_mixed_layer_angstrom": 0.0, "contact_atoms": 84, "contact_atoms_over_3.6_angstrom_from_the_semiconductors": 58, "structure_from_the_learned_potential": {"lattice_angstrom": [[4.468, 6.376, 0.0], [-8.936, 6.376, 0.0], [-0.007, 3.122, 44.748]], "species": ["Si", "Pt", "Si", "Si", "Pt", "Pt", "Pt", "Pt", "Pt", "Pt", "Pt", "Si", "Si", "Pt", "Si", "Si", "Si", "Pt", "Pt", "Pt", "Pt", "Pt", "Pt", "Pt", "Cd", "Cd", "Cd", "Te", "Cd", "Te", "Te", "Te", "Te", "Zn", "Te", "Zn", "Zn", "Cd", "Te", "Cd", "Te", "Cd", "Te", "Zn", "Te", "Zn", "Te", "Zn", "Te", "Te", "Cd", "Te", "Cd", "Te", "Cd", "Zn", "Te", "Zn", "Te", "Zn", "Te", "Te", "Cd", "Te", "Cd", "Te", "Cd", "Zn", "Te", "Zn", "Te", "Zn", "Te", "Te", "Cd", "Te", "Cd", "Te", "Cd", "Zn", "Te", "Zn", "Te", "Zn", "Te", "Te", "Cd", "Te", "Cd", "Te", "Cd", "Zn", "Zn", "Zn", "Te", "Te", "Te", "Te", "Te", "Te", "Cd", "Cd", "Cd", "Cd", "Zn", "Pt", "Pt", "Pt", "Pt", "Pt", "Pt", "Pt", "Pt", "Si", "Si", "Si", "Si", "Pt", "Si", "Pt", "Pt", "Pt", "Pt", "Pt", "Pt", "Si", "Pt", "Si", "Si", "Pt", "Pt", "Pt", "Pt", "Si", "Si", "Si", "Si", "Pt", "Pt", "Pt", "Pt", "Pt", "Pt", "Pt", "Pt", "Si", "Si", "Si", "Si", "Pt", "Pt", "Pt", "Pt", "Pt", "Pt", "Pt", "Pt", "Si", "Si", "Si", "Si", "Pt", "Pt", "Pt", "Pt"], "cartesian_positions_angstrom": [[-2.379, 1.781, -19.154], [-2.376, 4.187, -19.346], [-4.681, 8.146, -19.113], [-0.197, 5.026, -19.002], [2.068, 5.756, -19.26], [-0.199, 7.397, -19.259], [-0.126, 2.633, -19.262], [-4.627, 5.733, -19.218], [-2.422, 8.976, -19.337], [-4.592, 10.575, -19.251], [-6.944, 7.252, -19.179], [-6.817, 4.891, -18.645], [3.339, 5.104, -17.27], [-3.443, 2.721, -17.194], [-3.191, 5.113, -17.286], [0.955, 1.968, -17.219], [-1.248, 8.471, -17.277], [-1.248, 1.095, -17.085], [-3.42, 7.497, -17.072], [-5.703, 9.058, -17.043], [1.08, 4.366, -16.972], [-1.039, 6.073, -16.884], [-5.483, 4.501, -16.665], [-7.862, 5.998, -16.682], [-5.45, 6.956, -15.256], [-2.688, 9.086, -14.885], [-2.169, 2.554, -14.834], [-0.346, 4.85, -14.552], [2.281, 3.572, -14.488], [-4.235, 11.404, -14.265], [-4.605, 4.375, -13.989], [-2.298, 7.773, -12.362], [-6.622, 7.986, -12.38], [-0.041, 6.361, -12.294], [2.23, 7.76, -12.278], [-4.472, 6.306, -12.159], [0.1, 0.146, -12.102], [-2.235, 9.499, -10.119], [-0.026, 4.888, -10.076], [-2.268, 3.174, -10.076], [-4.396, 11.323, -9.995], [2.282, 3.273, -10.04], [-4.506, 4.884, -9.946], [-4.466, 6.398, -7.768], [-2.233, 7.838, -7.834], [-8.923, 6.41, -7.771], [-6.69, 7.875, -7.846], [-0.007, 6.36, -7.822], [2.225, 7.834, -7.832], [-4.468, 4.912, -5.585], [-2.234, 9.564, -5.585], [-4.468, 11.288, -5.585], [2.234, 3.188, -5.585], [0.0, 4.912, -5.585], [-2.234, 3.188, -5.585], [-4.468, 6.376, -3.351], [-2.234, 7.841, -3.351], [-8.936, 6.376, -3.351], [-6.702, 7.841, -3.351], [0.0, 6.376, -3.351], [2.234, 7.841, -3.351], [-4.468, 4.912, -1.117], [-2.234, 9.564, -1.117], [-4.468, 11.288, -1.117], [2.234, 3.188, -1.117], [0.0, 4.912, -1.117], [-2.234, 3.188, -1.117], [-4.468, 6.376, 1.117], [-2.234, 7.841, 1.117], [-8.936, 6.376, 1.117], [-6.702, 7.841, 1.117], [0.0, 6.376, 1.117], [2.234, 7.841, 1.117], [-4.468, 4.912, 3.351], [-2.234, 9.564, 3.351], [-4.468, 11.288, 3.351], [2.234, 3.188, 3.351], [0.0, 4.912, 3.351], [-2.234, 3.188, 3.351], [-4.468, 6.376, 5.585], [-2.234, 7.841, 5.585], [-8.936, 6.376, 5.585], [-6.702, 7.841, 5.585], [0.0, 6.376, 5.585], [2.234, 7.841, 5.585], [-4.437, 4.902, 7.788], [-2.205, 9.56, 7.835], [-4.469, 11.253, 7.788], [2.228, 3.151, 7.858], [-0.026, 4.841, 7.717], [-2.25, 3.113, 7.894], [-0.011, 0.022, 9.945], [-4.394, 6.438, 9.932], [-0.001, 6.288, 9.915], [-6.669, 7.805, 10.112], [2.173, 7.76, 10.147], [-2.18, 7.893, 10.167], [-0.156, 4.37, 11.735], [-4.3, 4.859, 12.054], [-4.654, 11.242, 12.177], [-2.226, 9.741, 12.412], [-6.7, 9.143, 12.67], [-2.905, 2.433, 12.764], [-1.043, 6.779, 13.168], [-8.012, 6.609, 13.841], [-3.511, 5.815, 14.467], [-1.236, 4.191, 14.373], [-1.31, 8.913, 14.946], [3.198, 5.784, 15.058], [-5.807, 7.34, 14.909], [0.925, 7.32, 15.04], [-3.486, 10.551, 15.053], [0.895, 2.524, 15.019], [-3.554, 8.136, 15.087], [0.952, 4.93, 15.171], [-1.375, 1.879, 15.215], [-5.683, 4.958, 15.199], [-2.559, 7.078, 17.059], [-2.386, 4.725, 16.401], [-4.631, 4.091, 17.163], [-4.66, 8.848, 17.135], [1.997, 4.066, 17.188], [-0.273, 5.603, 17.18], [-2.479, 2.488, 17.278], [-0.229, 0.926, 17.223], [-0.295, 8.024, 17.07], [-6.889, 5.673, 17.216], [-4.692, 11.266, 17.082], [-6.902, 8.052, 17.035], [0.916, 2.449, 19.267], [-3.557, 5.612, 19.265], [3.142, 5.629, 19.253], [-1.331, 8.787, 19.214], [-3.556, 7.992, 19.173], [0.87, 4.846, 19.245], [-5.791, 4.823, 19.233], [-1.352, 1.665, 19.285], [-5.818, 7.25, 19.239], [-1.365, 4.061, 19.28], [-3.59, 10.409, 19.237], [0.858, 7.221, 19.295], [-4.672, 8.813, 21.303], [-0.206, 5.628, 21.37], [-6.908, 5.632, 21.319], [-2.433, 2.454, 21.358], [-0.22, 8.029, 21.342], [-4.689, 11.208, 21.334], [-2.455, 4.848, 21.341], [-6.921, 8.033, 21.334], [-2.47, 7.242, 21.326], [1.998, 4.055, 21.339], [-4.707, 4.047, 21.326], [-0.242, 0.849, 21.352], [-1.29, 8.861, 23.404], [3.154, 5.619, 23.468], [-3.547, 5.644, 23.405], [0.933, 2.46, 23.409], [-1.305, 1.661, 23.444], [-5.806, 4.876, 23.401], [0.92, 4.847, 23.464], [-3.566, 8.05, 23.406], [0.908, 7.272, 23.415], [-3.596, 10.426, 23.402], [-1.34, 4.076, 23.442], [-5.807, 7.283, 23.409]]}, "structure_relaxed_in_r2scan": {"lattice_angstrom": [[4.468, 6.376, 0.0], [-8.936, 6.376, 0.0], [-0.003, 3.108, 44.725]], "species": ["Si", "Pt", "Si", "Si", "Pt", "Pt", "Pt", "Pt", "Pt", "Pt", "Pt", "Si", "Si", "Pt", "Si", "Si", "Si", "Pt", "Pt", "Pt", "Pt", "Pt", "Pt", "Pt", "Cd", "Cd", "Cd", "Te", "Cd", "Te", "Te", "Te", "Te", "Zn", "Te", "Zn", "Zn", "Cd", "Te", "Cd", "Te", "Cd", "Te", "Zn", "Te", "Zn", "Te", "Zn", "Te", "Te", "Cd", "Te", "Cd", "Te", "Cd", "Zn", "Te", "Zn", "Te", "Zn", "Te", "Te", "Cd", "Te", "Cd", "Te", "Cd", "Zn", "Te", "Zn", "Te", "Zn", "Te", "Te", "Cd", "Te", "Cd", "Te", "Cd", "Zn", "Te", "Zn", "Te", "Zn", "Te", "Te", "Cd", "Te", "Cd", "Te", "Cd", "Zn", "Zn", "Zn", "Te", "Te", "Te", "Te", "Te", "Te", "Cd", "Cd", "Cd", "Cd", "Zn", "Pt", "Pt", "Pt", "Pt", "Pt", "Pt", "Pt", "Pt", "Si", "Si", "Si", "Si", "Pt", "Si", "Pt", "Pt", "Pt", "Pt", "Pt", "Pt", "Si", "Pt", "Si", "Si", "Pt", "Pt", "Pt", "Pt", "Si", "Si", "Si", "Si", "Pt", "Pt", "Pt", "Pt", "Pt", "Pt", "Pt", "Pt", "Si", "Si", "Si", "Si", "Pt", "Pt", "Pt", "Pt", "Pt", "Pt", "Pt", "Pt", "Si", "Si", "Si", "Si", "Pt", "Pt", "Pt", "Pt"], "cartesian_positions_angstrom": [[-2.388, 1.781, -19.163], [-2.381, 4.192, -19.343], [-4.666, 8.132, -19.134], [-0.212, 5.042, -18.999], [2.057, 5.759, -19.247], [-0.207, 7.402, -19.274], [-0.122, 2.643, -19.225], [-4.625, 5.728, -19.213], [-2.429, 8.987, -19.385], [-4.585, 10.587, -19.225], [-6.936, 7.242, -19.154], [-6.782, 4.859, -18.616], [3.31, 5.103, -17.256], [-3.438, 2.708, -17.199], [-3.188, 5.119, -17.269], [0.947, 1.93, -17.184], [-1.271, 8.525, -17.318], [-1.277, 1.084, -17.082], [-3.422, 7.508, -17.093], [-5.706, 9.058, -17.079], [1.05, 4.336, -16.983], [-1.036, 6.101, -16.891], [-5.472, 4.501, -16.636], [-7.881, 5.961, -16.696], [-5.47, 6.947, -15.301], [-2.681, 9.063, -14.901], [-2.159, 2.536, -14.834], [-0.36, 4.857, -14.576], [2.283, 3.59, -14.525], [-4.207, 11.371, -14.248], [-4.579, 4.384, -13.976], [-2.291, 7.774, -12.358], [-6.628, 8.015, -12.377], [-0.04, 6.36, -12.318], [2.233, 7.753, -12.273], [-4.478, 6.312, -12.185], [0.106, 0.151, -12.11], [-2.229, 9.501, -10.135], [-0.03, 4.893, -10.08], [-2.276, 3.18, -10.093], [-4.388, 11.324, -9.991], [2.278, 3.287, -10.047], [-4.507, 4.896, -9.953], [-4.466, 6.398, -7.775], [-2.232, 7.844, -7.832], [-8.923, 6.413, -7.778], [-6.689, 7.882, -7.844], [-0.008, 6.364, -7.83], [2.225, 7.843, -7.832], [-4.468, 4.912, -5.585], [-2.234, 9.564, -5.585], [-4.468, 11.288, -5.585], [2.234, 3.188, -5.585], [0.0, 4.912, -5.585], [-2.234, 3.188, -5.585], [-4.468, 6.376, -3.351], [-2.234, 7.841, -3.351], [-8.936, 6.376, -3.351], [-6.702, 7.841, -3.351], [0.0, 6.376, -3.351], [2.234, 7.841, -3.351], [-4.468, 4.912, -1.117], [-2.234, 9.564, -1.117], [-4.468, 11.288, -1.117], [2.234, 3.188, -1.117], [0.0, 4.912, -1.117], [-2.234, 3.188, -1.117], [-4.468, 6.376, 1.117], [-2.234, 7.841, 1.117], [-8.936, 6.376, 1.117], [-6.702, 7.841, 1.117], [0.0, 6.376, 1.117], [2.234, 7.841, 1.117], [-4.468, 4.912, 3.351], [-2.234, 9.564, 3.351], [-4.468, 11.288, 3.351], [2.234, 3.188, 3.351], [0.0, 4.912, 3.351], [-2.234, 3.188, 3.351], [-4.468, 6.376, 5.585], [-2.234, 7.841, 5.585], [-8.936, 6.376, 5.585], [-6.702, 7.841, 5.585], [0.0, 6.376, 5.585], [2.234, 7.841, 5.585], [-4.434, 4.901, 7.779], [-2.21, 9.565, 7.842], [-4.474, 11.259, 7.803], [2.215, 3.158, 7.868], [-0.032, 4.859, 7.725], [-2.248, 3.115, 7.902], [-0.024, 0.024, 9.977], [-4.401, 6.436, 9.932], [0.004, 6.292, 9.945], [-6.675, 7.796, 10.104], [2.174, 7.775, 10.144], [-2.19, 7.906, 10.168], [-0.121, 4.352, 11.719], [-4.32, 4.832, 12.026], [-4.721, 11.254, 12.242], [-2.268, 9.776, 12.425], [-6.704, 9.076, 12.688], [-2.948, 2.423, 12.777], [-1.098, 6.772, 13.202], [-8.016, 6.605, 13.897], [-3.52, 5.773, 14.475], [-1.218, 4.188, 14.274], [-1.3, 8.922, 14.972], [3.188, 5.804, 15.093], [-5.805, 7.342, 14.948], [0.91, 7.317, 15.043], [-3.496, 10.533, 15.061], [0.898, 2.518, 15.05], [-3.532, 8.097, 15.071], [0.925, 4.933, 15.164], [-1.406, 1.936, 15.23], [-5.696, 4.96, 15.165], [-2.533, 7.081, 17.059], [-2.321, 4.685, 16.335], [-4.615, 4.106, 17.127], [-4.65, 8.855, 17.108], [2.007, 4.083, 17.178], [-0.271, 5.599, 17.198], [-2.472, 2.511, 17.312], [-0.232, 0.926, 17.222], [-0.26, 8.015, 17.085], [-6.889, 5.674, 17.185], [-4.689, 11.27, 17.094], [-6.902, 8.066, 17.073], [0.93, 2.449, 19.259], [-3.541, 5.606, 19.242], [3.158, 5.626, 19.251], [-1.32, 8.781, 19.173], [-3.548, 7.988, 19.151], [0.885, 4.847, 19.255], [-5.772, 4.821, 19.202], [-1.342, 1.667, 19.299], [-5.809, 7.247, 19.197], [-1.345, 4.071, 19.299], [-3.576, 10.416, 19.212], [0.876, 7.217, 19.29], [-4.662, 8.807, 21.258], [-0.194, 5.626, 21.388], [-6.896, 5.634, 21.287], [-2.421, 2.458, 21.366], [-0.204, 8.017, 21.325], [-4.673, 11.197, 21.331], [-2.447, 4.845, 21.341], [-6.914, 8.033, 21.317], [-2.453, 7.239, 21.299], [2.017, 4.057, 21.344], [-4.699, 4.026, 21.29], [-0.233, 0.836, 21.354], [-1.284, 8.845, 23.382], [3.163, 5.614, 23.486], [-3.542, 5.635, 23.384], [0.943, 2.449, 23.406], [-1.296, 1.658, 23.443], [-5.8, 4.865, 23.353], [0.93, 4.839, 23.474], [-3.562, 8.04, 23.378], [0.91, 7.27, 23.421], [-3.592, 10.406, 23.376], [-1.328, 4.077, 23.459], [-5.798, 7.284, 23.372]]}}, {"contact_face": "(101)", "contact_strains_percent": [6.0, -4.6], "area_angstrom2": 114.0, "formula": "Cd26Pt72Si32Te48Zn24", "electron_barrier_eV": 0.67, "hole_barrier_eV": 0.81, "interface_energy_J_per_m2": 0.92, "rough_electron_barriers_at_the_semiconductors_upper_and_lower_faces_from_the_field_in_its_middle_eV": [0.61, 0.72], "k_mesh": [4, 2, 1], "largest_force_eV_per_angstrom": 0.059, "relaxation_settled": true, "thickest_mixed_layer_angstrom": 0.0, "contact_atoms": 104, "contact_atoms_over_3.6_angstrom_from_the_semiconductors": 70, "structure_from_the_learned_potential": {"lattice_angstrom": [[4.468, 6.376, 0.0], [-13.403, 6.376, 0.0], [-4.436, 6.016, 41.434]], "species": ["Si", "Si", "Si", "Si", "Si", "Si", "Si", "Si", "Pt", "Pt", "Pt", "Pt", "Pt", "Pt", "Pt", "Pt", "Pt", "Pt", "Pt", "Pt", "Pt", "Pt", "Pt", "Pt", "Zn", "Zn", "Zn", "Zn", "Te", "Te", "Te", "Te", "Te", "Te", "Te", "Te", "Cd", "Cd", "Cd", "Cd", "Zn", "Te", "Zn", "Te", "Zn", "Te", "Zn", "Te", "Te", "Cd", "Te", "Cd", "Te", "Cd", "Te", "Cd", "Zn", "Te", "Zn", "Te", "Zn", "Te", "Zn", "Te", "Te", "Cd", "Te", "Cd", "Te", "Cd", "Te", "Cd", "Zn", "Te", "Zn", "Te", "Zn", "Te", "Zn", "Te", "Te", "Cd", "Te", "Cd", "Te", "Cd", "Te", "Cd", "Zn", "Te", "Zn", "Te", "Zn", "Te", "Zn", "Te", "Te", "Cd", "Te", "Cd", "Te", "Cd", "Te", "Cd", "Zn", "Zn", "Zn", "Zn", "Te", "Te", "Te", "Te", "Te", "Te", "Te", "Cd", "Cd", "Te", "Cd", "Cd", "Cd", "Cd", "Pt", "Pt", "Pt", "Pt", "Pt", "Pt", "Pt", "Pt", "Si", "Si", "Si", "Si", "Si", "Si", "Si", "Si", "Pt", "Pt", "Pt", "Pt", "Pt", "Pt", "Pt", "Pt", "Pt", "Pt", "Pt", "Pt", "Pt", "Pt", "Pt", "Pt", "Si", "Si", "Si", "Si", "Si", "Si", "Si", "Si", "Pt", "Pt", "Pt", "Pt", "Pt", "Pt", "Pt", "Pt", "Pt", "Pt", "Pt", "Pt", "Pt", "Pt", "Pt", "Pt", "Si", "Si", "Si", "Si", "Si", "Si", "Si", "Si", "Pt", "Pt", "Pt", "Pt", "Pt", "Pt", "Pt", "Pt", "Pt", "Pt", "Pt", "Pt", "Pt", "Pt", "Pt", "Pt"], "cartesian_positions_angstrom": [[-10.302, 7.349, -16.091], [-7.997, 10.514, -16.084], [-6.388, 6.493, -16.067], [-4.097, 9.705, -16.051], [1.522, 4.984, -16.057], [-2.434, 5.75, -16.042], [-4.632, 2.568, -16.035], [-0.756, 1.804, -16.034], [-4.314, 7.282, -15.315], [-8.244, 8.055, -15.319], [-0.318, 6.489, -15.24], [1.277, 2.633, -15.232], [3.645, 5.712, -15.202], [-2.585, 3.42, -15.16], [-5.933, 11.225, -15.156], [-6.484, 4.102, -15.138], [-10.549, 7.157, -13.752], [-6.564, 6.444, -13.715], [-8.127, 10.342, -13.713], [-2.571, 5.782, -13.683], [-4.183, 9.585, -13.674], [-4.695, 2.475, -13.658], [1.424, 4.988, -13.672], [-0.799, 1.747, -13.666], [-0.849, 4.154, -12.979], [-4.794, 4.906, -12.902], [-8.795, 5.635, -12.841], [-12.733, 6.306, -12.751], [-10.415, 9.487, -12.659], [-6.395, 8.738, -12.521], [-2.412, 8.084, -12.438], [1.563, 7.377, -12.395], [-4.5, 4.846, -10.126], [-8.878, 5.07, -10.091], [-8.825, 11.658, -10.072], [-0.143, 4.836, -10.109], [-2.326, 3.071, -9.936], [-6.781, 3.224, -9.866], [-6.702, 9.839, -9.81], [2.331, 3.559, -9.819], [-8.908, 6.416, -7.805], [-6.672, 7.86, -7.841], [-4.491, 6.31, -7.866], [-2.272, 7.767, -7.786], [-13.359, 6.475, -7.748], [-11.105, 7.93, -7.85], [-0.081, 6.252, -7.862], [-2.309, 1.359, -7.76], [-8.936, 4.912, -5.585], [-6.702, 9.564, -5.585], [-4.468, 4.912, -5.585], [-6.702, 3.188, -5.585], [-8.936, 11.288, -5.585], [2.234, 3.188, -5.585], [0.0, 4.912, -5.585], [-2.234, 3.188, -5.585], [-8.936, 6.376, -3.351], [-6.702, 7.841, -3.351], [-4.468, 6.376, -3.351], [-2.234, 7.841, -3.351], [-13.403, 6.376, -3.351], [-11.169, 7.841, -3.351], [0.0, 6.376, -3.351], [-2.234, 1.464, -3.351], [-8.936, 4.912, -1.117], [-6.702, 9.564, -1.117], [-4.468, 4.912, -1.117], [-6.702, 3.188, -1.117], [-8.936, 11.288, -1.117], [2.234, 3.188, -1.117], [0.0, 4.912, -1.117], [-2.234, 3.188, -1.117], [-8.936, 6.376, 1.117], [-6.702, 7.841, 1.117], [-4.468, 6.376, 1.117], [-2.234, 7.841, 1.117], [-13.403, 6.376, 1.117], [-11.169, 7.841, 1.117], [0.0, 6.376, 1.117], [-2.234, 1.464, 1.117], [-8.936, 4.912, 3.351], [-6.702, 9.564, 3.351], [-4.468, 4.912, 3.351], [-6.702, 3.188, 3.351], [-8.936, 11.288, 3.351], [2.234, 3.188, 3.351], [0.0, 4.912, 3.351], [-2.234, 3.188, 3.351], [-8.936, 6.376, 5.585], [-6.702, 7.841, 5.585], [-4.468, 6.376, 5.585], [-2.234, 7.841, 5.585], [-13.403, 6.376, 5.585], [-11.169, 7.841, 5.585], [0.0, 6.376, 5.585], [-2.234, 1.464, 5.585], [-8.987, 4.822, 7.74], [-6.752, 9.474, 7.884], [-4.483, 4.874, 7.824], [-6.72, 3.173, 7.821], [-8.926, 11.289, 7.803], [2.256, 3.194, 7.8], [0.058, 4.961, 7.817], [-2.176, 3.243, 7.781], [0.094, 6.544, 9.955], [0.008, 0.076, 9.954], [-8.969, 6.256, 9.93], [-4.55, 6.317, 10.05], [-2.274, 7.769, 10.028], [-11.131, 7.826, 10.036], [-6.788, 7.741, 10.122], [-2.156, 1.646, 10.119], [-9.02, 4.425, 11.962], [-8.88, 11.144, 12.052], [0.152, 5.168, 12.164], [-2.156, 3.527, 12.336], [2.162, 3.214, 12.352], [-4.464, 5.156, 12.584], [-6.848, 9.124, 12.67], [-2.554, 8.666, 12.653], [-9.588, 7.029, 13.141], [-0.222, 1.246, 13.184], [-3.619, 6.914, 14.541], [-5.29, 10.83, 14.66], [-5.811, 3.687, 14.613], [0.289, 6.038, 14.692], [-9.199, 11.583, 14.717], [-11.413, 8.336, 14.778], [-7.504, 7.62, 14.87], [-1.84, 2.702, 14.914], [-1.526, 7.584, 15.368], [-5.368, 8.402, 15.342], [-9.317, 9.188, 15.484], [-7.615, 5.195, 15.424], [2.373, 6.71, 15.507], [0.186, 3.67, 15.486], [-11.59, 5.947, 15.526], [-3.717, 4.247, 15.563], [-3.317, 9.161, 16.238], [-1.719, 5.211, 16.316], [-5.52, 5.953, 16.303], [-3.963, 1.917, 16.36], [2.254, 4.343, 16.381], [-7.24, 9.997, 16.357], [-9.521, 6.729, 16.401], [0.012, 1.106, 16.446], [-11.583, 5.861, 18.012], [-9.332, 9.042, 17.961], [0.131, 3.468, 17.951], [-3.757, 4.248, 17.976], [-7.657, 5.053, 17.896], [2.368, 6.639, 17.985], [-1.578, 7.469, 17.921], [-5.428, 8.273, 17.86], [0.0, 1.018, 18.859], [2.24, 4.183, 18.829], [-1.648, 5.038, 18.776], [-5.563, 5.814, 18.755], [-9.464, 6.597, 18.818], [-3.928, 1.785, 18.809], [-3.341, 8.999, 18.743], [-7.233, 9.786, 18.796], [-9.054, 11.314, 19.654], [-11.269, 8.134, 19.654], [-1.812, 2.573, 19.615], [-5.716, 3.371, 19.604], [-5.126, 10.541, 19.6], [0.449, 5.736, 19.645], [-3.479, 6.563, 19.607], [-7.346, 7.35, 19.592], [0.089, 0.811, 21.286], [2.317, 3.996, 21.28], [-1.61, 4.818, 21.236], [-5.512, 5.626, 21.229], [-9.382, 6.399, 21.263], [0.636, 7.998, 21.255], [-3.279, 8.817, 21.226], [-7.16, 9.591, 21.248], [-1.718, 2.369, 22.075], [0.494, 5.535, 22.096], [-3.406, 6.365, 22.062], [-7.284, 7.164, 22.082], [-11.199, 7.936, 22.11], [-5.627, 3.177, 22.058], [-5.053, 10.343, 22.078], [-8.975, 11.126, 22.101], [2.598, 6.28, 22.925], [0.392, 3.078, 22.941], [-3.521, 3.912, 22.913], [-7.417, 4.72, 22.926], [-11.325, 5.488, 22.938], [-1.305, 7.102, 22.899], [-5.19, 7.91, 22.924], [-9.083, 8.678, 22.936], [-1.701, 2.189, 24.54], [0.506, 5.353, 24.546], [-3.376, 6.217, 24.523], [-7.238, 7.016, 24.573], [-11.145, 7.776, 24.577], [-5.601, 3.022, 24.521], [-5.03, 10.2, 24.541], [-8.961, 10.96, 24.546]]}, "structure_relaxed_in_r2scan": {"lattice_angstrom": [[4.468, 6.376, 0.0], [-13.403, 6.376, 0.0], [-4.499, 5.989, 41.438]], "species": ["Si", "Si", "Si", "Si", "Si", "Si", "Si", "Si", "Pt", "Pt", "Pt", "Pt", "Pt", "Pt", "Pt", "Pt", "Pt", "Pt", "Pt", "Pt", "Pt", "Pt", "Pt", "Pt", "Zn", "Zn", "Zn", "Zn", "Te", "Te", "Te", "Te", "Te", "Te", "Te", "Te", "Cd", "Cd", "Cd", "Cd", "Zn", "Te", "Zn", "Te", "Zn", "Te", "Zn", "Te", "Te", "Cd", "Te", "Cd", "Te", "Cd", "Te", "Cd", "Zn", "Te", "Zn", "Te", "Zn", "Te", "Zn", "Te", "Te", "Cd", "Te", "Cd", "Te", "Cd", "Te", "Cd", "Zn", "Te", "Zn", "Te", "Zn", "Te", "Zn", "Te", "Te", "Cd", "Te", "Cd", "Te", "Cd", "Te", "Cd", "Zn", "Te", "Zn", "Te", "Zn", "Te", "Zn", "Te", "Te", "Cd", "Te", "Cd", "Te", "Cd", "Te", "Cd", "Zn", "Zn", "Zn", "Zn", "Te", "Te", "Te", "Te", "Te", "Te", "Te", "Cd", "Cd", "Te", "Cd", "Cd", "Cd", "Cd", "Pt", "Pt", "Pt", "Pt", "Pt", "Pt", "Pt", "Pt", "Si", "Si", "Si", "Si", "Si", "Si", "Si", "Si", "Pt", "Pt", "Pt", "Pt", "Pt", "Pt", "Pt", "Pt", "Pt", "Pt", "Pt", "Pt", "Pt", "Pt", "Pt", "Pt", "Si", "Si", "Si", "Si", "Si", "Si", "Si", "Si", "Pt", "Pt", "Pt", "Pt", "Pt", "Pt", "Pt", "Pt", "Pt", "Pt", "Pt", "Pt", "Pt", "Pt", "Pt", "Pt", "Si", "Si", "Si", "Si", "Si", "Si", "Si", "Si", "Pt", "Pt", "Pt", "Pt", "Pt", "Pt", "Pt", "Pt", "Pt", "Pt", "Pt", "Pt", "Pt", "Pt", "Pt", "Pt"], "cartesian_positions_angstrom": [[-10.274, 7.354, -16.082], [-7.973, 10.514, -16.11], [-6.362, 6.503, -16.082], [-4.082, 9.722, -16.074], [1.531, 4.985, -16.076], [-2.416, 5.768, -16.08], [-4.619, 2.58, -16.047], [-0.735, 1.828, -16.058], [-4.31, 7.325, -15.35], [-8.216, 8.083, -15.356], [-0.32, 6.517, -15.28], [1.302, 2.608, -15.266], [3.632, 5.726, -15.243], [-2.586, 3.428, -15.198], [-5.935, 11.253, -15.183], [-6.483, 4.107, -15.172], [-10.485, 7.176, -13.741], [-6.551, 6.455, -13.737], [-8.14, 10.362, -13.738], [-2.587, 5.786, -13.729], [-4.182, 9.598, -13.693], [-4.681, 2.476, -13.666], [1.414, 4.948, -13.703], [-0.814, 1.724, -13.697], [-0.866, 4.152, -13.01], [-4.804, 4.906, -12.878], [-8.774, 5.628, -12.807], [-12.689, 6.326, -12.771], [-10.409, 9.492, -12.626], [-6.409, 8.756, -12.532], [-2.416, 8.074, -12.455], [1.571, 7.352, -12.388], [-4.512, 4.803, -10.097], [-8.898, 5.055, -10.067], [-8.842, 11.667, -10.055], [-0.174, 4.805, -10.085], [-2.341, 3.025, -9.944], [-6.805, 3.211, -9.878], [-6.734, 9.84, -9.826], [2.313, 3.572, -9.81], [-8.908, 6.417, -7.802], [-6.677, 7.863, -7.842], [-4.501, 6.304, -7.874], [-2.285, 7.767, -7.784], [-13.359, 6.476, -7.74], [-11.106, 7.932, -7.843], [-0.102, 6.246, -7.869], [-2.32, 1.347, -7.745], [-8.936, 4.912, -5.585], [-6.702, 9.564, -5.585], [-4.468, 4.912, -5.585], [-6.702, 3.188, -5.585], [-8.936, 11.288, -5.585], [2.234, 3.188, -5.585], [0.0, 4.912, -5.585], [-2.234, 3.188, -5.585], [-8.936, 6.376, -3.351], [-6.702, 7.841, -3.351], [-4.468, 6.376, -3.351], [-2.234, 7.841, -3.351], [-13.403, 6.376, -3.351], [-11.169, 7.841, -3.351], [0.0, 6.376, -3.351], [-2.234, 1.464, -3.351], [-8.936, 4.912, -1.117], [-6.702, 9.564, -1.117], [-4.468, 4.912, -1.117], [-6.702, 3.188, -1.117], [-8.936, 11.288, -1.117], [2.234, 3.188, -1.117], [0.0, 4.912, -1.117], [-2.234, 3.188, -1.117], [-8.936, 6.376, 1.117], [-6.702, 7.841, 1.117], [-4.468, 6.376, 1.117], [-2.234, 7.841, 1.117], [-13.403, 6.376, 1.117], [-11.169, 7.841, 1.117], [0.0, 6.376, 1.117], [-2.234, 1.464, 1.117], [-8.936, 4.912, 3.351], [-6.702, 9.564, 3.351], [-4.468, 4.912, 3.351], [-6.702, 3.188, 3.351], [-8.936, 11.288, 3.351], [2.234, 3.188, 3.351], [0.0, 4.912, 3.351], [-2.234, 3.188, 3.351], [-8.936, 6.376, 5.585], [-6.702, 7.841, 5.585], [-4.468, 6.376, 5.585], [-2.234, 7.841, 5.585], [-13.403, 6.376, 5.585], [-11.169, 7.841, 5.585], [0.0, 6.376, 5.585], [-2.234, 1.464, 5.585], [-8.989, 4.821, 7.735], [-6.758, 9.472, 7.896], [-4.484, 4.872, 7.814], [-6.724, 3.165, 7.841], [-8.929, 11.289, 7.798], [2.245, 3.205, 7.789], [0.048, 4.961, 7.808], [-2.182, 3.24, 7.78], [0.107, 6.526, 9.964], [-0.01, 0.061, 9.966], [-9.0, 6.249, 9.935], [-4.539, 6.305, 10.05], [-2.265, 7.76, 10.047], [-11.152, 7.83, 9.994], [-6.792, 7.71, 10.101], [-2.166, 1.647, 10.096], [-9.044, 4.42, 11.968], [-8.884, 11.147, 12.076], [0.177, 5.151, 12.174], [-2.145, 3.492, 12.346], [2.185, 3.161, 12.347], [-4.439, 5.16, 12.592], [-6.857, 9.072, 12.661], [-2.581, 8.67, 12.676], [-9.558, 7.002, 13.21], [-0.162, 1.26, 13.248], [-3.598, 6.894, 14.56], [-5.243, 10.829, 14.706], [-5.773, 3.684, 14.639], [0.341, 6.042, 14.698], [-9.136, 11.611, 14.756], [-11.349, 8.357, 14.818], [-7.461, 7.62, 14.894], [-1.822, 2.707, 14.925], [-1.501, 7.562, 15.374], [-5.345, 8.412, 15.352], [-9.278, 9.222, 15.502], [-7.584, 5.214, 15.419], [2.415, 6.721, 15.508], [0.194, 3.678, 15.487], [-11.544, 5.974, 15.548], [-3.686, 4.256, 15.569], [-3.297, 9.153, 16.245], [-1.704, 5.217, 16.326], [-5.509, 5.966, 16.331], [-3.954, 1.931, 16.366], [2.252, 4.36, 16.382], [-7.211, 10.002, 16.39], [-9.485, 6.739, 16.438], [0.041, 1.131, 16.466], [-11.57, 5.865, 18.042], [-9.339, 9.062, 17.97], [0.124, 3.48, 17.957], [-3.756, 4.257, 17.986], [-7.654, 5.046, 17.907], [2.367, 6.654, 17.988], [-1.578, 7.482, 17.931], [-5.425, 8.279, 17.877], [-0.011, 1.037, 18.878], [2.214, 4.2, 18.835], [-1.663, 5.048, 18.793], [-5.573, 5.811, 18.772], [-9.467, 6.604, 18.848], [-3.941, 1.803, 18.822], [-3.358, 9.008, 18.755], [-7.257, 9.797, 18.819], [-9.087, 11.342, 19.634], [-11.28, 8.154, 19.647], [-1.825, 2.582, 19.614], [-5.737, 3.384, 19.598], [-5.148, 10.547, 19.595], [0.428, 5.761, 19.639], [-3.497, 6.58, 19.6], [-7.354, 7.35, 19.592], [0.099, 0.793, 21.302], [2.32, 3.988, 21.286], [-1.6, 4.806, 21.248], [-5.499, 5.605, 21.241], [-9.373, 6.38, 21.274], [0.644, 7.986, 21.276], [-3.278, 8.809, 21.237], [-7.164, 9.577, 21.255], [-1.72, 2.362, 22.061], [0.499, 5.523, 22.093], [-3.399, 6.361, 22.059], [-7.28, 7.158, 22.073], [-11.196, 7.937, 22.092], [-5.636, 3.16, 22.051], [-5.065, 10.327, 22.071], [-8.98, 11.107, 22.084], [2.594, 6.265, 22.925], [0.377, 3.074, 22.925], [-3.544, 3.921, 22.896], [-7.44, 4.717, 22.912], [-11.351, 5.487, 22.916], [-1.3, 7.082, 22.91], [-5.19, 7.892, 22.916], [-9.091, 8.665, 22.927], [-1.736, 2.195, 24.512], [0.48, 5.33, 24.553], [-3.396, 6.194, 24.539], [-7.267, 7.009, 24.562], [-11.18, 7.775, 24.556], [-5.637, 3.018, 24.511], [-5.07, 10.191, 24.528], [-8.998, 10.949, 24.542]]}}, {"contact_face": "(110)", "contact_strains_percent": [4.2, -6.0], "area_angstrom2": 114.0, "formula": "Cd24Pt60Si28Te48Zn24", "electron_barrier_eV": 0.58, "hole_barrier_eV": 0.89, "interface_energy_J_per_m2": 1.17, "k_mesh": [4, 2, 1], "largest_force_eV_per_angstrom": 0.075, "relaxation_settled": true, "thickest_mixed_layer_angstrom": 0.0, "contact_atoms": 88, "contact_atoms_over_3.6_angstrom_from_the_semiconductors": 58, "structure_from_the_learned_potential": {"lattice_angstrom": [[8.936, 0.0, 0.0], [0.0, 12.753, 0.0], [0.79, 3.448, 38.982]], "species": ["Pt", "Pt", "Pt", "Pt", "Pt", "Pt", "Pt", "Pt", "Pt", "Pt", "Pt", "Pt", "Pt", "Pt", "Si", "Si", "Si", "Si", "Si", "Si", "Si", "Pt", "Pt", "Pt", "Pt", "Pt", "Pt", "Pt", "Pt", "Pt", "Pt", "Zn", "Zn", "Te", "Zn", "Te", "Zn", "Te", "Te", "Te", "Te", "Te", "Cd", "Te", "Cd", "Cd", "Cd", "Zn", "Te", "Zn", "Te", "Zn", "Te", "Zn", "Te", "Te", "Cd", "Te", "Cd", "Te", "Cd", "Te", "Cd", "Zn", "Te", "Zn", "Te", "Zn", "Te", "Zn", "Te", "Te", "Cd", "Te", "Cd", "Te", "Cd", "Te", "Cd", "Zn", "Te", "Zn", "Te", "Zn", "Te", "Zn", "Te", "Te", "Cd", "Te", "Cd", "Te", "Cd", "Te", "Cd", "Zn", "Te", "Zn", "Te", "Zn", "Te", "Zn", "Te", "Te", "Cd", "Te", "Cd", "Te", "Cd", "Te", "Cd", "Zn", "Zn", "Zn", "Te", "Te", "Te", "Zn", "Te", "Te", "Te", "Te", "Te", "Cd", "Cd", "Cd", "Cd", "Pt", "Pt", "Pt", "Pt", "Pt", "Pt", "Pt", "Pt", "Si", "Si", "Si", "Si", "Si", "Si", "Si", "Pt", "Pt", "Pt", "Pt", "Pt", "Pt", "Pt", "Pt", "Pt", "Pt", "Pt", "Pt", "Pt", "Pt", "Si", "Si", "Si", "Si", "Si", "Si", "Si", "Pt", "Pt", "Pt", "Pt", "Pt", "Pt", "Pt", "Pt", "Pt", "Pt", "Pt", "Pt", "Pt", "Pt", "Si", "Si", "Si", "Si", "Si", "Si", "Si"], "cartesian_positions_angstrom": [[5.148, 4.636, -16.833], [2.685, 11.97, -16.894], [0.038, 6.268, -16.693], [7.783, 10.06, -16.776], [6.402, 0.973, -16.794], [1.483, 9.329, -16.762], [0.027, 0.016, -16.794], [1.305, 2.787, -16.724], [5.245, 11.077, -16.766], [3.958, 8.28, -16.658], [7.662, 3.652, -16.71], [2.575, 5.415, -16.639], [3.853, 1.874, -16.452], [6.496, 7.36, -16.396], [8.747, 8.213, -15.382], [1.86, 0.914, -15.419], [5.799, 2.896, -15.273], [4.44, 6.326, -15.286], [3.379, 10.196, -15.284], [7.165, 11.828, -15.223], [0.52, 4.406, -15.158], [3.912, 4.08, -14.402], [1.133, 6.44, -14.197], [-0.039, 0.444, -14.075], [7.554, 9.703, -14.028], [1.626, 9.199, -14.014], [6.13, 0.878, -14.01], [7.782, 3.233, -13.973], [2.531, 11.996, -13.928], [5.165, 11.0, -13.969], [4.428, 8.211, -13.871], [8.182, 5.472, -12.762], [0.399, 11.073, -12.746], [2.935, 2.234, -12.673], [4.174, 5.849, -12.621], [6.615, 7.884, -12.345], [4.403, 0.04, -12.293], [2.171, 7.594, -12.016], [7.641, 1.579, -11.95], [-0.008, 5.016, -10.095], [4.493, 4.975, -10.087], [4.458, 11.359, -10.055], [2.2, 3.253, -10.108], [8.899, 11.204, -10.061], [6.632, 9.538, -10.023], [2.239, 9.633, -9.858], [6.721, 3.334, -9.782], [0.019, -0.017, -7.835], [6.702, 7.835, -7.796], [-0.002, 6.379, -7.811], [6.69, 1.41, -7.774], [4.421, 0.006, -7.794], [2.26, 7.796, -7.761], [4.498, 6.372, -7.809], [2.21, 1.5, -7.894], [0.0, 11.288, -5.585], [6.702, 9.564, -5.585], [0.0, 4.912, -5.585], [6.702, 3.188, -5.585], [4.468, 11.288, -5.585], [2.234, 9.564, -5.585], [4.468, 4.912, -5.585], [2.234, 3.188, -5.585], [0.0, 0.0, -3.351], [6.702, 7.841, -3.351], [0.0, 6.376, -3.351], [6.702, 1.464, -3.351], [4.468, 0.0, -3.351], [2.234, 7.841, -3.351], [4.468, 6.376, -3.351], [2.234, 1.464, -3.351], [0.0, 11.288, -1.117], [6.702, 9.564, -1.117], [0.0, 4.912, -1.117], [6.702, 3.188, -1.117], [4.468, 11.288, -1.117], [2.234, 9.564, -1.117], [4.468, 4.912, -1.117], [2.234, 3.188, -1.117], [0.0, 0.0, 1.117], [6.702, 7.841, 1.117], [0.0, 6.376, 1.117], [6.702, 1.464, 1.117], [4.468, 0.0, 1.117], [2.234, 7.841, 1.117], [4.468, 6.376, 1.117], [2.234, 1.464, 1.117], [0.0, 11.288, 3.351], [6.702, 9.564, 3.351], [0.0, 4.912, 3.351], [6.702, 3.188, 3.351], [4.468, 11.288, 3.351], [2.234, 9.564, 3.351], [4.468, 4.912, 3.351], [2.234, 3.188, 3.351], [0.0, 0.0, 5.585], [6.702, 7.841, 5.585], [0.0, 6.376, 5.585], [6.702, 1.464, 5.585], [4.468, 0.0, 5.585], [2.234, 7.841, 5.585], [4.468, 6.376, 5.585], [2.234, 1.464, 5.585], [0.015, 11.319, 7.838], [6.724, 9.621, 7.776], [-0.003, 4.833, 7.73], [6.703, 3.116, 7.883], [4.472, 11.292, 7.813], [2.22, 9.585, 7.81], [4.472, 4.848, 7.762], [2.256, 3.13, 7.853], [8.812, 6.535, 9.691], [4.584, 0.097, 9.933], [4.345, 6.414, 9.863], [6.563, 7.881, 10.014], [2.123, 7.863, 10.049], [2.322, 1.468, 10.132], [0.126, 12.662, 10.146], [6.855, 1.457, 10.211], [8.461, 5.143, 12.084], [4.208, 5.093, 12.219], [0.365, 11.28, 12.445], [4.691, 11.761, 12.506], [2.834, 2.601, 12.757], [6.952, 2.307, 12.97], [1.886, 8.62, 12.866], [6.227, 8.014, 12.87], [6.329, 4.973, 13.848], [6.991, 10.72, 13.732], [2.327, 5.989, 13.879], [2.297, 12.657, 13.784], [0.437, 3.471, 13.911], [8.598, 7.069, 13.917], [4.327, 9.54, 14.132], [4.78, 1.135, 14.273], [3.887, 7.362, 14.98], [1.193, 1.528, 15.061], [5.271, 3.373, 15.23], [8.054, 9.067, 15.084], [6.588, 12.607, 15.172], [2.65, 10.799, 15.242], [0.425, 5.358, 15.434], [6.013, 8.214, 16.399], [3.334, 2.436, 16.403], [4.64, 11.705, 16.53], [7.267, 4.447, 16.442], [8.4, 0.674, 16.544], [4.803, 5.544, 16.213], [0.866, 9.915, 16.578], [2.253, 6.41, 16.606], [7.224, 10.789, 16.589], [2.054, 12.605, 16.662], [0.797, 3.314, 16.629], [8.58, 7.292, 16.686], [3.432, 9.039, 16.728], [5.907, 1.637, 16.743], [1.529, 8.119, 18.119], [5.34, 9.914, 18.033], [3.991, 0.731, 18.067], [2.804, 4.397, 17.752], [0.186, 11.687, 18.057], [7.789, 2.596, 18.007], [6.604, 6.334, 17.818], [8.522, 7.227, 19.44], [3.405, 8.957, 19.49], [2.112, 12.545, 19.424], [0.831, 3.512, 19.339], [7.217, 10.801, 19.404], [5.938, 1.677, 19.457], [4.687, 5.385, 19.138], [2.12, 6.159, 19.411], [5.942, 8.034, 19.411], [4.676, 11.684, 19.548], [3.434, 2.71, 19.328], [0.836, 9.894, 19.548], [8.498, 0.774, 19.466], [7.241, 4.527, 19.353], [4.041, 7.007, 20.837], [7.817, 9.065, 20.94], [6.638, 12.568, 20.947], [5.325, 3.675, 20.757], [2.785, 10.767, 20.974], [1.537, 1.716, 20.722], [0.201, 5.332, 20.784]]}, "structure_relaxed_in_r2scan": {"lattice_angstrom": [[8.936, 0.0, 0.0], [0.0, 12.753, 0.0], [0.783, 3.46, 38.965]], "species": ["Pt", "Pt", "Pt", "Pt", "Pt", "Pt", "Pt", "Pt", "Pt", "Pt", "Pt", "Pt", "Pt", "Pt", "Si", "Si", "Si", "Si", "Si", "Si", "Si", "Pt", "Pt", "Pt", "Pt", "Pt", "Pt", "Pt", "Pt", "Pt", "Pt", "Zn", "Zn", "Te", "Zn", "Te", "Zn", "Te", "Te", "Te", "Te", "Te", "Cd", "Te", "Cd", "Cd", "Cd", "Zn", "Te", "Zn", "Te", "Zn", "Te", "Zn", "Te", "Te", "Cd", "Te", "Cd", "Te", "Cd", "Te", "Cd", "Zn", "Te", "Zn", "Te", "Zn", "Te", "Zn", "Te", "Te", "Cd", "Te", "Cd", "Te", "Cd", "Te", "Cd", "Zn", "Te", "Zn", "Te", "Zn", "Te", "Zn", "Te", "Te", "Cd", "Te", "Cd", "Te", "Cd", "Te", "Cd", "Zn", "Te", "Zn", "Te", "Zn", "Te", "Zn", "Te", "Te", "Cd", "Te", "Cd", "Te", "Cd", "Te", "Cd", "Zn", "Zn", "Zn", "Te", "Te", "Te", "Zn", "Te", "Te", "Te", "Te", "Te", "Cd", "Cd", "Cd", "Cd", "Pt", "Pt", "Pt", "Pt", "Pt", "Pt", "Pt", "Pt", "Si", "Si", "Si", "Si", "Si", "Si", "Si", "Pt", "Pt", "Pt", "Pt", "Pt", "Pt", "Pt", "Pt", "Pt", "Pt", "Pt", "Pt", "Pt", "Pt", "Si", "Si", "Si", "Si", "Si", "Si", "Si", "Pt", "Pt", "Pt", "Pt", "Pt", "Pt", "Pt", "Pt", "Pt", "Pt", "Pt", "Pt", "Pt", "Pt", "Si", "Si", "Si", "Si", "Si", "Si", "Si"], "cartesian_positions_angstrom": [[5.138, 4.602, -16.866], [2.658, 11.943, -16.877], [0.053, 6.308, -16.721], [7.785, 10.088, -16.788], [6.381, 0.93, -16.795], [1.464, 9.296, -16.758], [0.034, 0.047, -16.794], [1.304, 2.824, -16.72], [5.212, 11.016, -16.764], [3.97, 8.284, -16.658], [7.662, 3.648, -16.72], [2.589, 5.457, -16.589], [3.84, 1.874, -16.553], [6.498, 7.334, -16.486], [8.687, 8.223, -15.372], [1.877, 0.944, -15.421], [5.804, 2.842, -15.306], [4.512, 6.346, -15.294], [3.356, 10.16, -15.254], [7.171, 11.864, -15.246], [0.497, 4.437, -15.163], [3.988, 4.074, -14.408], [1.059, 6.478, -14.191], [-0.01, 0.427, -14.074], [7.628, 9.8, -14.009], [1.592, 9.184, -13.995], [6.16, 0.862, -13.978], [7.767, 3.251, -13.988], [2.548, 11.995, -13.943], [5.187, 10.977, -13.989], [4.33, 8.201, -13.826], [8.168, 5.455, -12.767], [0.495, 11.107, -12.687], [2.956, 2.229, -12.739], [4.226, 5.818, -12.618], [6.609, 7.926, -12.429], [4.395, -0.014, -12.311], [2.188, 7.557, -12.013], [7.67, 1.627, -11.964], [-0.015, 5.012, -10.092], [4.495, 4.963, -10.071], [4.452, 11.339, -10.043], [2.2, 3.254, -10.161], [8.88, 11.19, -10.028], [6.615, 9.509, -10.07], [2.23, 9.622, -9.886], [6.715, 3.328, -9.771], [0.024, -0.01, -7.832], [6.705, 7.842, -7.802], [0.001, 6.383, -7.819], [6.687, 1.405, -7.766], [4.412, 0.004, -7.801], [2.26, 7.802, -7.764], [4.5, 6.381, -7.809], [2.21, 1.514, -7.907], [0.0, 11.288, -5.585], [6.702, 9.564, -5.585], [0.0, 4.912, -5.585], [6.702, 3.188, -5.585], [4.468, 11.288, -5.585], [2.234, 9.564, -5.585], [4.468, 4.912, -5.585], [2.234, 3.188, -5.585], [0.0, 0.0, -3.351], [6.702, 7.841, -3.351], [0.0, 6.376, -3.351], [6.702, 1.464, -3.351], [4.468, 0.0, -3.351], [2.234, 7.841, -3.351], [4.468, 6.376, -3.351], [2.234, 1.464, -3.351], [0.0, 11.288, -1.117], [6.702, 9.564, -1.117], [0.0, 4.912, -1.117], [6.702, 3.188, -1.117], [4.468, 11.288, -1.117], [2.234, 9.564, -1.117], [4.468, 4.912, -1.117], [2.234, 3.188, -1.117], [0.0, 0.0, 1.117], [6.702, 7.841, 1.117], [0.0, 6.376, 1.117], [6.702, 1.464, 1.117], [4.468, 0.0, 1.117], [2.234, 7.841, 1.117], [4.468, 6.376, 1.117], [2.234, 1.464, 1.117], [0.0, 11.288, 3.351], [6.702, 9.564, 3.351], [0.0, 4.912, 3.351], [6.702, 3.188, 3.351], [4.468, 11.288, 3.351], [2.234, 9.564, 3.351], [4.468, 4.912, 3.351], [2.234, 3.188, 3.351], [0.0, 0.0, 5.585], [6.702, 7.841, 5.585], [0.0, 6.376, 5.585], [6.702, 1.464, 5.585], [4.468, 0.0, 5.585], [2.234, 7.841, 5.585], [4.468, 6.376, 5.585], [2.234, 1.464, 5.585], [0.011, 11.316, 7.831], [6.716, 9.618, 7.786], [-0.004, 4.846, 7.742], [6.71, 3.116, 7.899], [4.471, 11.292, 7.805], [2.217, 9.581, 7.825], [4.475, 4.845, 7.758], [2.251, 3.138, 7.859], [8.824, 6.558, 9.719], [4.57, 0.095, 9.936], [4.352, 6.405, 9.878], [6.561, 7.888, 10.021], [2.146, 7.883, 10.058], [2.306, 1.454, 10.105], [0.098, 12.666, 10.154], [6.831, 1.464, 10.223], [8.481, 5.145, 12.1], [4.188, 5.06, 12.221], [0.355, 11.295, 12.449], [4.666, 11.72, 12.524], [2.848, 2.546, 12.742], [6.99, 2.322, 13.007], [1.858, 8.626, 12.89], [6.227, 7.961, 12.901], [6.303, 4.958, 13.844], [6.992, 10.73, 13.733], [2.327, 6.007, 13.871], [2.295, 12.637, 13.784], [0.496, 3.476, 13.895], [8.602, 7.078, 13.91], [4.314, 9.504, 14.107], [4.798, 1.1, 14.262], [3.894, 7.328, 15.001], [1.132, 1.5, 15.025], [5.281, 3.406, 15.268], [8.063, 9.069, 15.07], [6.618, 12.587, 15.177], [2.65, 10.796, 15.25], [0.445, 5.363, 15.422], [6.003, 8.193, 16.415], [3.343, 2.468, 16.39], [4.639, 11.69, 16.515], [7.29, 4.488, 16.445], [8.402, 0.669, 16.551], [4.795, 5.544, 16.34], [0.861, 9.901, 16.575], [2.238, 6.41, 16.617], [7.214, 10.763, 16.603], [2.071, 12.634, 16.659], [0.809, 3.325, 16.615], [8.565, 7.278, 16.684], [3.434, 9.046, 16.74], [5.897, 1.609, 16.737], [1.522, 8.123, 18.121], [5.324, 9.93, 18.017], [3.994, 0.727, 18.028], [2.809, 4.404, 17.762], [0.205, 11.685, 18.036], [7.8, 2.601, 17.974], [6.624, 6.315, 17.864], [8.506, 7.195, 19.428], [3.413, 8.987, 19.495], [2.127, 12.592, 19.412], [0.841, 3.526, 19.326], [7.224, 10.802, 19.384], [5.944, 1.697, 19.437], [4.679, 5.365, 19.219], [2.12, 6.187, 19.413], [5.954, 8.078, 19.377], [4.685, 11.704, 19.528], [3.409, 2.656, 19.316], [0.844, 9.91, 19.517], [8.496, 0.772, 19.431], [7.224, 4.472, 19.359], [4.009, 7.07, 20.828], [7.838, 9.045, 20.887], [6.654, 12.574, 20.906], [5.3, 3.62, 20.761], [2.781, 10.787, 20.959], [1.493, 1.725, 20.73], [0.184, 5.33, 20.782]]}}], "notes_on_the_results": {"notes": ["the search could add or remove atoms at the chemical potentials given, as if from a reservoir, and the interface energy includes what that gained; had the two crystals been their only source, with pure elements left over or the alloy's proportions shifted, the same cells would give 1.25 J/m², or less if those elements reacted in turn", "the learned potential has this contact's own cell up to 4% from r²SCAN's, so its choice of cells, and the strain energy that the interface energy rests on, are less sure"]}, "run_times": ["structure search with the learned potential PET-MAD, 3 runs (165 to 202 atoms): 650 to 1,306 s each on 16 vCPUs (AMD EPYC, Intel Xeon).", "r²SCAN relaxation in our DFT code (165 atoms): 313 s on 16 vCPUs (AMD EPYC).", "r²SCAN single point in our DFT code (165 atoms): 620 s on 60 vCPUs (Intel Xeon).", "r²SCAN relaxation in our DFT code, 2 runs (184 to 202 atoms): 209 to 364 s each on 60 vCPUs (AMD EPYC, Intel Xeon).", "r²SCAN single point in our DFT code, 2 runs (184 to 202 atoms): 204 to 246 s each on 60 vCPUs (AMD EPYC, Intel Xeon)."]}